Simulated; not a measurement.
{"formula": "Fe2Co3Ni2", "space_group": "C2/m", "property": "magnetocrystalline anisotropy and orbital moments", "method": {"name": "r²SCAN with spin–orbit coupling, in the projected form, by second variation, summed by tetrahedra, without the spins' canting", "program": "dft", "known_error": "On 20 ferromagnetic metals in our tests, given their measured structures and orders, it had the measured easy direction for 16 and the anisotropy constant within a factor of two for 10, but another order can reverse its sign. r²SCAN has no unique form for spins that can tilt. On 60 random magnets with small cells, in the DFT code but with smearing, older PAW data and coarser k-meshes, the spin–orbit part in its multicollinear form, which we trust less, differed from the projected form's by a median of 21%, and had the other sign for 6."}, "notes": ["The anisotropy field is 2K/M, the magnetic hardness is √(K/μ₀M²), and the bound on the energy product is for a coercivity as large as that field.", "The anisotropy is for 0 K, and includes the dipolar energy. We haven't tested the orbital moments against measurements.", "An element's sites are numbered as they come in the structure.", "The remaining notes are on the crystal's structure and ground state.", "r²SCAN puts the magnetic metals Cr, Fe and Co too low in energy beside many of their compounds, so one that has been made can seem unstable, most of all where that element is among its competing phases.", "r²SCAN can give a metal moments that are too large, or that the real one lacks, and can choose the wrong order."], "values": {"anisotropy_constant_MJ_per_m3": 0.82, "anisotropy_energy_meV_per_magnetic_atom": 0.057, "easy_axis": "[1 0 −0.37]", "hard_axis": "[0.29 0 1]", "direction_is_clear_of_the_k_point_error": true, "anisotropy_field_T": 1.1, "magnetic_hardness_parameter": 0.54, "bound_on_the_energy_product_kJ_per_m3": 705, "spin_magnetisation_T": 1.88, "orbital_moments_μB": {"spins along [1 0 −0.37]": {"Fe": 0.06, "Co1": 0.072, "Co2": 0.083, "Ni": 0.051}, "spins along b": {"Fe": 0.054, "Co1": 0.067, "Co2": 0.074, "Ni": 0.047}}}, "structure": {"cell": {"a": 7.796, "b": 3.611, "c": 5.559, "beta": 99.39}, "sites": [["Fe", "4i", 0.2922, 0, 0.8507], ["Co", "2a", 0, 0, 0], ["Co", "4i", 0.1355, 0, 0.4263], ["Ni", "4i", 0.4228, 0, 0.2945]], "relaxed_in": "r²SCAN", "starting_structure": "a calculated one from the Alexandria database"}, "ground_state": {"method": "r²SCAN", "program": "dft", "energy_above_hull_meV_per_atom": 101, "magnetic_order": "ferromagnetic"}, "notes_on_the_results": {"notes": ["Spin–orbit coupling is added to the collinear state by second variation. In r²SCAN the spin moments within atomic spheres are Fe 3.00, Co1 1.84, Co2 1.93, Ni 0.77 μB. The magnetic atoms are taken to be those of Fe, Co1, Co2 and Ni.", "The easiest direction is [1 0 −0.37]. Spins along b cost 0.057 meV per magnetic atom more, and along [0.29 0 1], the hardest, 0.096. The barrier between the first two is K = 0.82 MJ/m³, to within about 0.08 from the k-points and how they are summed.", "In meV per magnetic atom, the energy along b less that along [1 0 −0.37] is made of +0.070 from spin–orbit coupling in second variation with smearing, −0.011 from removing the smearing and −0.003 from the dipolar fields between the atoms (without a sample's shape). Half the change in each element's spin–orbit energy is Fe +0.016, Co +0.056, Ni −0.003. That splits what two elements cause together equally between them, and would add up to the first part if second order were exact.", "Orbital moments are means over a site's atoms, projected on orthogonalised (Löwdin) atomic orbitals, in second variation, and positive where parallel to the atom's spin.", "The dipolar part is summed over the spin density of the run without spin–orbit coupling. It leaves out each atom's field on itself, taking an atom to be all the points that lie nearest to it.", "In its projected form, r²SCAN sees the spin density only along the direction that is being tested, so a tilt of the spins away from that direction has no exchange field. Symmetry lets the spins cant when they lie along some of these directions. The projected form leaves out the energy of that canting, which can exceed the whole anisotropy, and reverse its sign.", "The finest k-mesh has 15,552 points. The directions' energies are summed on it by tetrahedra, which have no smearing but converge more slowly with the k-mesh. The density, the spin and orbital moments and the elements' shares have a Gaussian smearing of 0.1 eV. The PAW data and the cutoff, of 561 eV, are the defaults of the DFT code."]}, "run_times": {"this_property": ["r²SCAN single point (7 atoms, 576 k-points, spin-polarised): 17 s on 8 vCPUs (Intel Xeon).", "NumPy and SciPy, dipolar sum over the spin density: 2 s on 8 vCPUs (Intel Xeon).", "r²SCAN single point with force-theorem magnetic anisotropy, continued from the converged state, 2 runs (7 atoms, 576 k-points, spin-polarised): 3.7 min (4,608-point k-mesh for the non-self-consistent bands) and 9.3 min (15,552-point k-mesh for the non-self-consistent bands) on 8 vCPUs (Intel Xeon).", "Together these used 1.8 vCPU-hours."]}}